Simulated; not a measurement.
{"formula": "C8H8N2OS", "space_group": "P-1", "property": "Bader charges", "method": {"name": "r²SCAN+rVV10, with Bader's analysis of the density", "program": "our DFT code", "known_error": "In our tests on over 100 crystals, our DFT code's and VASP's mean charges of an element differed by 0.01 e in the median, and by about 0.3 e at most, in perchlorates, where our DFT code's match a calculation with all the electrons."}, "notes": ["Sites are numbered by element in the order of the structure's list, and are given only where an element's atoms differ by 0.05 e or more.", "A Bader charge is not an oxidation state: in a salt it's usually smaller, and in an alloy it also counts how the atoms share the space.", "Our own script averages the atoms' charges, and gives any maximum of the density on a bond between two like atoms of a non-metal or metalloid to those atoms.", "The remaining notes are on the crystal's structure and ground state.", "In a crystal of molecules, the gap in r²SCAN+rVV10 was typically 35 to 45% narrower than by G₀W₀ in our tests."], "values": {"mean_charges_e": {"C": 0.31, "H": 0.17, "O": -1.17, "N": -1.33, "S": -0.07}, "charges_of_unlike_sites_e": {"C1": -0.01, "C2": 0.44, "C3": 0.02, "C4": 0.49, "C5": 0.39, "C6": 0.04, "C7": 0.41, "C8": 0.73, "H1": 0.06, "H2": 0.04, "H3": 0.07, "H4": 0.04, "H5": 0.07, "H6": 0.52, "H7": 0.1, "H8": 0.49}, "mean_basin_volumes_Å3": {"C": 9.1, "H": 5.3, "O": 13.0, "N": 13.6, "S": 31.8}}, "structure": {"cell": {"a": 7.246, "b": 7.636, "c": 8.754, "alpha": 90.73, "beta": 113.96, "gamma": 118.96}, "sites": [["C", "2i", 0.0953, 0.0773, 0.2561], ["C", "2i", 0.1139, 0.7373, 0.1705], ["C", "2i", 0.1122, 0.2621, 0.2995], ["C", "2i", 0.1888, 0.9931, 0.3845], ["C", "2i", 0.2236, 0.3588, 0.4734], ["C", "2i", 0.2959, 0.0862, 0.5602], ["C", "2i", 0.3093, 0.2692, 0.6009], ["C", "2i", 0.3697, 0.5605, 0.7341], ["H", "2i", 0.0012, -0.0044, 0.1211], ["H", "2i", 0.0766, 0.3296, 0.9161], ["H", "2i", 0.0303, 0.3212, 0.1996], ["H", "2i", 0.1548, 0.6177, 0.1712], ["H", "2i", 0.2226, 0.8628, 0.1278], ["H", "2i", 0.2348, 0.6437, 0.5053], ["H", "2i", 0.3586, 0.0145, 0.658], ["H", "2i", 0.4568, 0.3657, 0.8766], ["O", "2i", 0.1741, 0.8109, 0.3451], ["N", "2i", 0.2661, 0.538, 0.5606], ["N", "2i", 0.3973, 0.3973, 0.7582], ["S", "2i", 0.4464, 0.7524, 0.8885]], "relaxed_in": "r²SCAN+rVV10", "starting_structure": "a measured one from the Crystallography Open Database"}, "ground_state": {"method": "r²SCAN+rVV10", "program": "our DFT code", "energy_above_hull_meV_per_atom": 188, "magnetic_order": "none"}, "run_times": {"this_property": ["Our DFT code, r²SCAN+rVV10 single point with Bader charges (40 atoms, 5×5×5 k-mesh): 28 s on 16 vCPUs (AMD EPYC)."]}}